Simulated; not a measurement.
{"material": "amorphous Hf₀.₉Si₀.₁O₁.₄₅N₀.₃₆ on 4H-SiC", "family": "amorphous insulators on GaN and silicon carbide", "design": {"channel": "4H-SiC", "host": "Hf", "guest": "Si", "share": 0.1, "nitrogen": 0.2}, "what": "one periodic stack of amorphous Hf₀.₉Si₀.₁O₁.₄₅N₀.₃₆ and 4H-SiC(0001), with two interfaces", "formula": "Hf30C120H24N14O57Si123", "method": "Quenched from the melt with the learned potential PET-MAD, and partly relaxed in r²SCAN with the channel's inner planes held. The barriers use this stack's line-up, HSE06 edges for the channel, and dielectric-dependent PBE0 edges for the vibrating glass. The channel is two mirrored halves, whose backs are capped with hydrogen and face each other across a gap.", "check_against_measurements": {"summary": "Barriers for holes were compared with 18 photoemission values from three groups, mostly of simple oxides on GaN. A change of insulator within one group's values was 0.63 eV off, against 1.03 eV for predicting no change, but among the metal oxides alone it was hardly better than predicting no change. Barriers for electrons failed the same check (1.6 eV off, no better than no change), and oxynitrides, the interface's own dipole and the other properties are unchecked.", "properties": {"barrier for holes": {"bar": "missed, with an error in a change of 0.63 eV, where 0.5 was allowed and predicting no change gives 1.03", "least_change_taken_as_resolved": "0.65 eV"}}, "failed": {"barrier for electrons": "an error in a change of 1.63 eV, against a bar of 0.50 and 1.60 for predicting no change"}}, "known_limit": "Against 12 measured cases on GaN and SiC, ten of this method's conduction edges were within about 0.8 eV, as often high as low. MgO's was about 3 eV too low, and that of an oxide of Al and Ti 1.5 eV too high. So a change in the barrier for electrons between insulators was no better than predicting none.", "caveats": ["By our own rule, a cell is partly crystallised if its cations' strongest Bragg peak is over half a perfect crystal's. Glassy ones have 0.15 to 0.4 of it, and some lie between.", "The hybrid's gaps of these glasses can miss those of real films by about 2 eV either way. Silica's is 9.9 eV against a measured 8.9 (Afanas'ev and Stesmans, 2000), and MgO's barriers on GaN are 2.3 eV for holes and 0.1 for electrons, against a measured 1.2 and 2.8 (Supardan and colleagues, 2019)."], "against_photoemission": "This very pair wasn't compared. In the check's HfO₂ on 4H-SiC, the insulator's conduction edge over the channel's valence edge is 0.23 eV above one group's measured value, and the barrier for holes is 0.57 eV above one group's measured value. Nitrogen moves the valence edge, and this design may miss by another amount.", "quench_ps": 13.8, "partly_crystallised": false, "strongest_bragg_peak_of_the_cations": 0.28, "barriers_ev": {"electrons": 0.954, "holes": 0.849}, "r2scan_gap_at_one_k_point_ev": 2.809, "largest_force_left_ev_angstrom": 0.09, "structure_from_learned_potential": {"lattice_angstrom": [[9.228, 5.328, 0.0], [-9.228, 5.328, 0.0], [0.0, 0.0, 43.722]], "sites_fractional": [["Si", 0.9964, 0.499, 0.626], ["Si", 0.1639, 0.8336, 0.6257], ["Si", 0.9981, 0.0008, 0.6271], ["Si", 0.1594, 0.3341, 0.6282], ["Si", 0.3349, 0.6678, 0.6274], ["Si", 0.3288, 0.1663, 0.6261], ["Si", 0.4985, 0.4961, 0.6255], ["Si", 0.6655, 0.8315, 0.6252], ["Si", 0.4935, 0.9967, 0.6283], ["Si", 0.6595, 0.3305, 0.629], ["Si", 0.8328, 0.6655, 0.6269], ["Si", 0.8304, 0.1637, 0.6265], ["C", 0.1666, 0.6663, 0.6132], ["C", 0.3306, 0.9997, 0.6124], ["C", 0.1637, 0.1689, 0.6127], ["C", 0.331, 0.4996, 0.6134], ["C", 0.4985, 0.8335, 0.6126], ["C", 0.4967, 0.3305, 0.6119], ["C", 0.6654, 0.6645, 0.6122], ["C", 0.8309, 0.9986, 0.612], ["C", 0.6619, 0.1642, 0.6143], ["C", 0.8284, 0.4966, 0.613], ["C", 0.998, 0.8331, 0.6122], ["C", 0.9948, 0.3322, 0.612], ["Si", 0.1669, 0.6665, 0.5693], ["Si", 0.333, 0.0001, 0.5692], ["Si", 0.1661, 0.1673, 0.5695], ["Si", 0.3326, 0.4998, 0.5696], ["Si", 0.4996, 0.8336, 0.5692], ["Si", 0.4996, 0.3328, 0.569], ["Si", 0.6668, 0.6663, 0.569], ["Si", 0.8331, 1.0, 0.569], ["Si", 0.6656, 0.1663, 0.57], ["Si", 0.832, 0.4989, 0.5695], ["Si", 0.9996, 0.8334, 0.5692], ["Si", 0.9989, 0.3329, 0.5691], ["C", 0.1667, 0.5, 0.5549], ["C", 0.3333, 0.8333, 0.5549], ["C", 0.1667, 1.0, 0.5549], ["C", 0.3333, 0.3333, 0.5549], ["C", 0.5, 0.6667, 0.5549], ["C", 0.5, 0.1667, 0.5549], ["C", 0.6667, 0.5, 0.5549], ["C", 0.8333, 0.8333, 0.5549], ["C", 0.6667, 1.0, 0.5549], ["C", 0.8333, 0.3333, 0.5549], ["C", 0.0, 0.6667, 0.5549], ["C", 0.0, 0.1667, 0.5549], ["Si", 0.1667, 0.5, 0.5116], ["Si", 0.3333, 0.8333, 0.5116], ["Si", 0.1667, 1.0, 0.5116], ["Si", 0.3333, 0.3333, 0.5116], ["Si", 0.5, 0.6667, 0.5116], ["Si", 0.5, 0.1667, 0.5116], ["Si", 0.6667, 0.5, 0.5116], ["Si", 0.8333, 0.8333, 0.5116], ["Si", 0.6667, 1.0, 0.5116], ["Si", 0.8333, 0.3333, 0.5116], ["Si", 0.0, 0.6667, 0.5116], ["Si", 0.0, 0.1667, 0.5116], ["C", 0.1667, 0.6667, 0.4972], ["C", 0.3333, 0.0, 0.4972], ["C", 0.1667, 0.1667, 0.4972], ["C", 0.3333, 0.5, 0.4972], ["C", 0.5, 0.8333, 0.4972], ["C", 0.5, 0.3333, 0.4972], ["C", 0.6667, 0.6667, 0.4972], ["C", 0.8333, 0.0, 0.4972], ["C", 0.6667, 0.1667, 0.4972], ["C", 0.8333, 0.5, 0.4972], ["C", 0.0, 0.8333, 0.4972], ["C", 0.0, 0.3333, 0.4972], ["Si", 0.1667, 0.6667, 0.454], ["Si", 0.3333, 0.0, 0.454], ["Si", 0.1667, 0.1667, 0.454], ["Si", 0.3333, 0.5, 0.454], ["Si", 0.5, 0.8333, 0.454], ["Si", 0.5, 0.3333, 0.454], ["Si", 0.6667, 0.6667, 0.454], ["Si", 0.8333, 0.0, 0.454], ["Si", 0.6667, 0.1667, 0.454], ["Si", 0.8333, 0.5, 0.454], ["Si", 0.0, 0.8333, 0.454], ["Si", 0.0, 0.3333, 0.454], ["C", 1.0, 0.5, 0.4397], ["C", 0.1667, 0.8333, 0.4397], ["C", 0.0, 0.0, 0.4397], ["C", 0.1667, 0.3333, 0.4397], ["C", 0.3333, 0.6667, 0.4397], ["C", 0.3333, 0.1667, 0.4397], ["C", 0.5, 0.5, 0.4397], ["C", 0.6667, 0.8333, 0.4397], ["C", 0.5, 1.0, 0.4397], ["C", 0.6667, 0.3333, 0.4397], ["C", 0.8333, 0.6667, 0.4397], ["C", 0.8333, 0.1667, 0.4397], ["Si", 1.0, 0.5, 0.3964], ["Si", 0.1667, 0.8333, 0.3964], ["Si", 0.0, 0.0, 0.3964], ["Si", 0.1667, 0.3333, 0.3964], ["Si", 0.3333, 0.6667, 0.3964], ["Si", 0.3333, 0.1667, 0.3964], ["Si", 0.5, 0.5, 0.3964], ["Si", 0.6667, 0.8333, 0.3964], ["Si", 0.5, 1.0, 0.3964], ["Si", 0.6667, 0.3333, 0.3964], ["Si", 0.8333, 0.6667, 0.3964], ["Si", 0.8333, 0.1667, 0.3964], ["C", 0.1667, 0.6667, 0.382], ["C", 0.3333, 0.0, 0.382], ["C", 0.1667, 0.1667, 0.382], ["C", 0.3333, 0.5, 0.382], ["C", 0.5, 0.8333, 0.382], ["C", 0.5, 0.3333, 0.382], ["C", 0.6667, 0.6667, 0.382], ["C", 0.8333, 0.0, 0.382], ["C", 0.6667, 0.1667, 0.382], ["C", 0.8333, 0.5, 0.382], ["C", 0.0, 0.8333, 0.382], ["C", 0.0, 0.3333, 0.382], ["H", 0.1667, 0.6667, 0.3575], ["H", 0.3333, 0.0, 0.3575], ["H", 0.1667, 0.1667, 0.3575], ["H", 0.3333, 0.5, 0.3575], ["H", 0.5, 0.8333, 0.3575], ["H", 0.5, 0.3333, 0.3575], ["H", 0.6667, 0.6667, 0.3575], ["H", 0.8333, 0.0, 0.3575], ["H", 0.6667, 0.1667, 0.3575], ["H", 0.8333, 0.5, 0.3575], ["H", 0.0, 0.8333, 0.3575], ["H", 0.0, 0.3333, 0.3575], ["Si", 0.0012, 0.5031, 0.9976], ["Si", 0.1681, 0.8352, 0.9978], ["Si", 0.9997, 0.9996, 0.0027], ["Si", 0.1698, 0.3364, 0.0005], ["Si", 0.3432, 0.6712, 0.0005], ["Si", 0.3307, 0.1654, 0.0004], ["Si", 0.5062, 0.5064, 0.9977], ["Si", 0.6725, 0.8389, 0.0027], ["Si", 0.5029, 0.0011, 0.001], ["Si", 0.6699, 0.3333, 0.9996], ["Si", 0.8349, 0.6684, 0.9992], ["Si", 0.8354, 0.167, 0.9997], ["C", 0.1712, 0.6693, 0.012], ["C", 0.3334, 0.0001, 0.0137], ["C", 0.1679, 0.1689, 0.0151], ["C", 0.3383, 0.5026, 0.014], ["C", 0.5024, 0.8361, 0.0156], ["C", 0.5012, 0.335, 0.012], ["C", 0.6696, 0.6679, 0.0147], ["C", 0.8371, 0.005, 0.0158], ["C", 0.6695, 0.1677, 0.0142], ["C", 0.8353, 0.5012, 0.0136], ["C", 0.0029, 0.833, 0.014], ["C", 0.0013, 0.3362, 0.0133], ["Si", 0.1673, 0.6672, 0.0568], ["Si", 0.3326, 0.9995, 0.0575], ["Si", 0.1671, 0.1674, 0.0581], ["Si", 0.3346, 0.5007, 0.0575], ["Si", 0.4997, 0.8334, 0.0583], ["Si", 0.5003, 0.3342, 0.0569], ["Si", 0.667, 0.6661, 0.0576], ["Si", 0.8339, 0.0012, 0.0584], ["Si", 0.6675, 0.167, 0.0577], ["Si", 0.8338, 0.5001, 0.0571], ["Si", 0.0006, 0.8327, 0.0575], ["Si", 0.9999, 0.334, 0.0572], ["C", 0.1667, 0.5, 0.0719], ["C", 0.3333, 0.8333, 0.0719], ["C", 0.1667, 1.0, 0.0719], ["C", 0.3333, 0.3333, 0.0719], ["C", 0.5, 0.6667, 0.0719], ["C", 0.5, 0.1667, 0.0719], ["C", 0.6667, 0.5, 0.0719], ["C", 0.8333, 0.8333, 0.0719], ["C", 0.6667, 1.0, 0.0719], ["C", 0.8333, 0.3333, 0.0719], ["C", 0.0, 0.6667, 0.0719], ["C", 0.0, 0.1667, 0.0719], ["Si", 0.1667, 0.5, 0.1152], ["Si", 0.3333, 0.8333, 0.1152], ["Si", 0.1667, 1.0, 0.1152], ["Si", 0.3333, 0.3333, 0.1152], ["Si", 0.5, 0.6667, 0.1152], ["Si", 0.5, 0.1667, 0.1152], ["Si", 0.6667, 0.5, 0.1152], ["Si", 0.8333, 0.8333, 0.1152], ["Si", 0.6667, 1.0, 0.1152], ["Si", 0.8333, 0.3333, 0.1152], ["Si", 0.0, 0.6667, 0.1152], ["Si", 0.0, 0.1667, 0.1152], ["C", 0.1667, 0.6667, 0.1296], ["C", 0.3333, 0.0, 0.1296], ["C", 0.1667, 0.1667, 0.1296], ["C", 0.3333, 0.5, 0.1296], ["C", 0.5, 0.8333, 0.1296], ["C", 0.5, 0.3333, 0.1296], ["C", 0.6667, 0.6667, 0.1296], ["C", 0.8333, 0.0, 0.1296], ["C", 0.6667, 0.1667, 0.1296], ["C", 0.8333, 0.5, 0.1296], ["C", 0.0, 0.8333, 0.1296], ["C", 0.0, 0.3333, 0.1296], ["Si", 0.1667, 0.6667, 0.1728], ["Si", 0.3333, 0.0, 0.1728], ["Si", 0.1667, 0.1667, 0.1728], ["Si", 0.3333, 0.5, 0.1728], ["Si", 0.5, 0.8333, 0.1728], ["Si", 0.5, 0.3333, 0.1728], ["Si", 0.6667, 0.6667, 0.1728], ["Si", 0.8333, 0.0, 0.1728], ["Si", 0.6667, 0.1667, 0.1728], ["Si", 0.8333, 0.5, 0.1728], ["Si", 0.0, 0.8333, 0.1728], ["Si", 0.0, 0.3333, 0.1728], ["C", 1.0, 0.5, 0.187], ["C", 0.1667, 0.8333, 0.187], ["C", 0.0, 0.0, 0.187], ["C", 0.1667, 0.3333, 0.187], ["C", 0.3333, 0.6667, 0.187], ["C", 0.3333, 0.1667, 0.187], ["C", 0.5, 0.5, 0.187], ["C", 0.6667, 0.8333, 0.187], ["C", 0.5, 1.0, 0.187], ["C", 0.6667, 0.3333, 0.187], ["C", 0.8333, 0.6667, 0.187], ["C", 0.8333, 0.1667, 0.187], ["Si", 1.0, 0.5, 0.2303], ["Si", 0.1667, 0.8333, 0.2303], ["Si", 0.0, 0.0, 0.2303], ["Si", 0.1667, 0.3333, 0.2303], ["Si", 0.3333, 0.6667, 0.2303], ["Si", 0.3333, 0.1667, 0.2303], ["Si", 0.5, 0.5, 0.2303], ["Si", 0.6667, 0.8333, 0.2303], ["Si", 0.5, 1.0, 0.2303], ["Si", 0.6667, 0.3333, 0.2303], ["Si", 0.8333, 0.6667, 0.2303], ["Si", 0.8333, 0.1667, 0.2303], ["C", 0.1667, 0.6667, 0.2448], ["C", 0.3333, 0.0, 0.2448], ["C", 0.1667, 0.1667, 0.2448], ["C", 0.3333, 0.5, 0.2448], ["C", 0.5, 0.8333, 0.2448], ["C", 0.5, 0.3333, 0.2448], ["C", 0.6667, 0.6667, 0.2448], ["C", 0.8333, 0.0, 0.2448], ["C", 0.6667, 0.1667, 0.2448], ["C", 0.8333, 0.5, 0.2448], ["C", 0.0, 0.8333, 0.2448], ["C", 0.0, 0.3333, 0.2448], ["H", 0.1667, 0.6667, 0.2692], ["H", 0.3333, 0.0, 0.2692], ["H", 0.1667, 0.1667, 0.2692], ["H", 0.3333, 0.5, 0.2692], ["H", 0.5, 0.8333, 0.2692], ["H", 0.5, 0.3333, 0.2692], ["H", 0.6667, 0.6667, 0.2692], ["H", 0.8333, 0.0, 0.2692], ["H", 0.6667, 0.1667, 0.2692], ["H", 0.8333, 0.5, 0.2692], ["H", 0.0, 0.8333, 0.2692], ["H", 0.0, 0.3333, 0.2692], ["O", 0.4692, 0.9766, 0.6658], ["O", 0.1705, 0.8392, 0.9585], ["Hf", 0.5911, 0.4194, 0.9277], ["Hf", 0.2923, 0.4764, 0.7481], ["Hf", 0.7831, 0.4847, 0.7582], ["O", 0.369, 0.8712, 0.903], ["O", 0.1631, 0.8333, 0.664], ["Hf", 0.5539, 0.8125, 0.7606], ["O", 0.5022, 0.4921, 0.6634], ["O", 0.6735, 0.3278, 0.9618], ["O", 0.2101, 0.1122, 0.8976], ["O", 0.5132, 0.4292, 0.8873], ["O", 0.2727, 0.6769, 0.8484], ["O", 0.9278, 0.4663, 0.7194], ["O", 0.2545, 0.2879, 0.7704], ["O", 0.1564, 0.8165, 0.7168], ["Hf", 0.9273, 0.8233, 0.763], ["N", 0.1758, 0.3374, 0.9608], ["O", 0.4779, 0.2026, 0.9159], ["O", 0.8128, 0.2218, 0.8429], ["Hf", 0.9799, 0.6822, 0.9284], ["N", 0.7142, 0.1296, 0.9021], ["N", 0.9817, 0.9687, 0.7248], ["Hf", 0.8286, 0.9759, 0.6943], ["O", 0.2118, 0.8882, 0.8351], ["O", 0.4576, 0.5986, 0.7783], ["N", 0.5923, 0.7731, 0.9106], ["Si", 0.667, 0.1196, 0.8635], ["O", 0.9893, 0.523, 0.838], ["O", 0.0216, 0.0339, 0.8513], ["Hf", 0.315, 0.5822, 0.8136], ["O", 0.9364, 0.6582, 0.7807], ["O", 0.455, 0.4717, 0.7189], ["Hf", 0.4824, 0.3115, 0.6972], ["O", 0.3712, 0.6738, 0.7235], ["Hf", 0.1263, 0.1753, 0.8187], ["Hf", 0.4327, 0.2667, 0.7855], ["N", 0.0015, 0.8251, 0.894], ["N", 0.0057, 0.5097, 0.9578], ["O", 0.6667, 0.0038, 0.7779], ["O", 0.0631, 0.0124, 0.7836], ["O", 0.5024, 0.6379, 0.8387], ["O", 0.3684, 0.67, 0.9612], ["O", 0.355, 0.6815, 0.6663], ["Si", 0.0365, 0.9907, 0.8854], ["O", 0.8328, 0.6527, 0.7272], ["N", 0.1475, 0.376, 0.8346], ["Hf", 0.9669, 0.6447, 0.6956], ["O", 0.1255, 0.3331, 0.7228], ["O", 0.4769, 0.1058, 0.7858], ["O", 0.3101, 0.1546, 0.7201], ["Hf", 0.8264, 0.3136, 0.9298], ["O", 0.5529, 0.1809, 0.8559], ["Hf", 0.3666, 0.9982, 0.9332], ["Hf", 0.0293, 0.7263, 0.853], ["O", 0.8293, 0.1626, 0.9611], ["N", 0.3385, 0.232, 0.8271], ["N", 0.846, 0.1436, 0.7241], ["Si", 0.5413, 0.6979, 0.946], ["N", 0.9975, 0.0028, 0.6658], ["O", 0.3254, 0.1647, 0.664], ["O", 0.5002, 0.9526, 0.7292], ["O", 0.956, 0.0493, 0.9096], ["O", 0.8397, 0.6964, 0.8379], ["Hf", 0.3478, 0.8375, 0.6982], ["O", 0.7378, 0.7868, 0.7806], ["O", 0.8422, 0.6635, 0.6641], ["N", 0.6694, 0.8455, 0.9648], ["O", 0.0712, 0.6277, 0.8935], ["O", 0.8439, 0.6712, 0.962], ["Hf", 0.4536, 0.7687, 0.8775], ["O", 0.3058, 0.1454, 0.9623], ["O", 0.6092, 0.3003, 0.7321], ["O", 0.1395, 0.3464, 0.6647], ["Hf", 0.7498, 0.98, 0.9263], ["N", 0.621, 0.4537, 0.7897], ["Hf", 0.9757, 0.3294, 0.6937], ["Hf", 0.4125, 0.2348, 0.8707], ["O", 0.1626, 0.4948, 0.7788], ["O", 0.7942, 0.4812, 0.9136], ["Hf", 0.1397, 0.1552, 0.9404], ["Hf", 0.1796, 0.5033, 0.9379], ["Hf", 0.1124, 0.4822, 0.8702], ["O", 0.6584, 0.8031, 0.7201], ["O", 0.291, 0.5563, 0.8987], ["Hf", 0.1528, 0.0027, 0.6944], ["O", 0.0155, 0.3564, 0.9084], ["N", 0.5213, 0.5309, 0.9573], ["O", 0.9967, 0.0012, 0.9653], ["O", 0.4989, 0.9994, 0.9636], ["Hf", 0.4102, 0.9503, 0.8189], ["Hf", 0.6629, 0.6341, 0.8144], ["Hf", 0.9472, 0.348, 0.8104], ["O", 0.8106, 0.3225, 0.7752], ["Hf", 0.0334, 0.1528, 0.7505], ["O", 0.6362, 0.3254, 0.6661], ["Hf", 0.6702, 0.1424, 0.7485], ["Hf", 0.5101, 0.6499, 0.6917], ["N", 0.5585, 0.9471, 0.8498], ["O", 0.9954, 0.5032, 0.6641], ["O", 0.3877, 0.7896, 0.7919], ["O", 0.6637, 0.8237, 0.6633], ["O", 0.9697, 0.1877, 0.7908], ["O", 0.8366, 0.1575, 0.6645]]}, "structure_after_r2scan": {"lattice_angstrom": [[9.228, 5.328, 0.0], [-9.228, 5.328, 0.0], [0.0, 0.0, 43.722]], "sites_fractional": [["Si", 0.9966, 0.4982, 0.626], ["Si", 0.1638, 0.8331, 0.6259], ["Si", 0.9989, 0.0001, 0.6272], ["Si", 0.1601, 0.3339, 0.628], ["Si", 0.3355, 0.6674, 0.6275], ["Si", 0.3292, 0.1665, 0.6262], ["Si", 0.4989, 0.4959, 0.6255], ["Si", 0.6657, 0.831, 0.6253], ["Si", 0.4936, 0.9962, 0.6284], ["Si", 0.6602, 0.3301, 0.6289], ["Si", 0.8334, 0.6649, 0.6268], ["Si", 0.8306, 0.163, 0.6266], ["C", 0.167, 0.666, 0.6133], ["C", 0.3308, 0.9996, 0.6126], ["C", 0.1643, 0.1687, 0.6127], ["C", 0.3317, 0.4994, 0.6134], ["C", 0.499, 0.8333, 0.6127], ["C", 0.4972, 0.3304, 0.612], ["C", 0.6659, 0.6643, 0.6123], ["C", 0.8312, 0.998, 0.6121], ["C", 0.6624, 0.1637, 0.6144], ["C", 0.8289, 0.4962, 0.6129], ["C", 0.9981, 0.8324, 0.6121], ["C", 0.9951, 0.3316, 0.612], ["Si", 0.167, 0.6665, 0.5695], ["Si", 0.333, 0.0001, 0.5693], ["Si", 0.1662, 0.1672, 0.5696], ["Si", 0.3327, 0.4997, 0.5696], ["Si", 0.4997, 0.8335, 0.5694], ["Si", 0.4996, 0.3326, 0.5691], ["Si", 0.6669, 0.6662, 0.5691], ["Si", 0.8331, 0.9997, 0.5691], ["Si", 0.6657, 0.1661, 0.5701], ["Si", 0.832, 0.4987, 0.5696], ["Si", 0.9997, 0.8333, 0.5692], ["Si", 0.9988, 0.3327, 0.5692], ["C", 0.1667, 0.5, 0.5549], ["C", 0.3333, 0.8333, 0.5549], ["C", 0.1667, 1.0, 0.5549], ["C", 0.3333, 0.3333, 0.5549], ["C", 0.5, 0.6667, 0.5549], ["C", 0.5, 0.1667, 0.5549], ["C", 0.6667, 0.5, 0.5549], ["C", 0.8333, 0.8333, 0.5549], ["C", 0.6667, 1.0, 0.5549], ["C", 0.8333, 0.3333, 0.5549], ["C", 0.0, 0.6667, 0.5549], ["C", 0.0, 0.1667, 0.5549], ["Si", 0.1667, 0.5, 0.5116], ["Si", 0.3333, 0.8333, 0.5116], ["Si", 0.1667, 1.0, 0.5116], ["Si", 0.3333, 0.3333, 0.5116], ["Si", 0.5, 0.6667, 0.5116], ["Si", 0.5, 0.1667, 0.5116], ["Si", 0.6667, 0.5, 0.5116], ["Si", 0.8333, 0.8333, 0.5116], ["Si", 0.6667, 1.0, 0.5116], ["Si", 0.8333, 0.3333, 0.5116], ["Si", 0.0, 0.6667, 0.5116], ["Si", 0.0, 0.1667, 0.5116], ["C", 0.1667, 0.6667, 0.4972], ["C", 0.3333, 0.0, 0.4972], ["C", 0.1667, 0.1667, 0.4972], ["C", 0.3333, 0.5, 0.4972], ["C", 0.5, 0.8333, 0.4972], ["C", 0.5, 0.3333, 0.4972], ["C", 0.6667, 0.6667, 0.4972], ["C", 0.8333, 0.0, 0.4972], ["C", 0.6667, 0.1667, 0.4972], ["C", 0.8333, 0.5, 0.4972], ["C", 0.0, 0.8333, 0.4972], ["C", 0.0, 0.3333, 0.4972], ["Si", 0.1667, 0.6667, 0.454], ["Si", 0.3333, 0.0, 0.454], ["Si", 0.1667, 0.1667, 0.454], ["Si", 0.3333, 0.5, 0.454], ["Si", 0.5, 0.8333, 0.454], ["Si", 0.5, 0.3333, 0.454], ["Si", 0.6667, 0.6667, 0.454], ["Si", 0.8333, 0.0, 0.454], ["Si", 0.6667, 0.1667, 0.454], ["Si", 0.8333, 0.5, 0.454], ["Si", 0.0, 0.8333, 0.454], ["Si", 0.0, 0.3333, 0.454], ["C", 1.0, 0.5, 0.4397], ["C", 0.1667, 0.8333, 0.4397], ["C", 0.0, 0.0, 0.4397], ["C", 0.1667, 0.3333, 0.4397], ["C", 0.3333, 0.6667, 0.4397], ["C", 0.3333, 0.1667, 0.4397], ["C", 0.5, 0.5, 0.4397], ["C", 0.6667, 0.8333, 0.4397], ["C", 0.5, 1.0, 0.4397], ["C", 0.6667, 0.3333, 0.4397], ["C", 0.8333, 0.6667, 0.4397], ["C", 0.8333, 0.1667, 0.4397], ["Si", 1.0, 0.5, 0.3964], ["Si", 0.1667, 0.8333, 0.3964], ["Si", 0.0, 0.0, 0.3964], ["Si", 0.1667, 0.3333, 0.3964], ["Si", 0.3333, 0.6667, 0.3964], ["Si", 0.3333, 0.1667, 0.3964], ["Si", 0.5, 0.5, 0.3964], ["Si", 0.6667, 0.8333, 0.3964], ["Si", 0.5, 1.0, 0.3964], ["Si", 0.6667, 0.3333, 0.3964], ["Si", 0.8333, 0.6667, 0.3964], ["Si", 0.8333, 0.1667, 0.3964], ["C", 0.1667, 0.6667, 0.382], ["C", 0.3333, 0.0, 0.382], ["C", 0.1667, 0.1667, 0.382], ["C", 0.3333, 0.5, 0.382], ["C", 0.5, 0.8333, 0.382], ["C", 0.5, 0.3333, 0.382], ["C", 0.6667, 0.6667, 0.382], ["C", 0.8333, 0.0, 0.382], ["C", 0.6667, 0.1667, 0.382], ["C", 0.8333, 0.5, 0.382], ["C", 0.0, 0.8333, 0.382], ["C", 0.0, 0.3333, 0.382], ["H", 0.1667, 0.6667, 0.3575], ["H", 0.3333, 0.0, 0.3575], ["H", 0.1667, 0.1667, 0.3575], ["H", 0.3333, 0.5, 0.3575], ["H", 0.5, 0.8333, 0.3575], ["H", 0.5, 0.3333, 0.3575], ["H", 0.6667, 0.6667, 0.3575], ["H", 0.8333, 0.0, 0.3575], ["H", 0.6667, 0.1667, 0.3575], ["H", 0.8333, 0.5, 0.3575], ["H", 0.0, 0.8333, 0.3575], ["H", 0.0, 0.3333, 0.3575], ["Si", 0.0013, 0.5017, 0.9976], ["Si", 0.1685, 0.8342, 0.9978], ["Si", 0.9993, 0.9993, 0.0022], ["Si", 0.1696, 0.3348, 0.0003], ["Si", 0.3435, 0.6702, 0.0005], ["Si", 0.3304, 0.1637, 0.0001], ["Si", 0.5061, 0.5047, 0.9975], ["Si", 0.672, 0.8378, 0.0027], ["Si", 0.5024, 0.0002, 0.0009], ["Si", 0.6695, 0.3322, 0.9995], ["Si", 0.8351, 0.6678, 0.999], ["Si", 0.8347, 0.1656, 0.9998], ["C", 0.1714, 0.6684, 0.0122], ["C", 0.3335, 0.9993, 0.0138], ["C", 0.168, 0.1675, 0.0151], ["C", 0.338, 0.5014, 0.014], ["C", 0.5023, 0.8355, 0.0157], ["C", 0.5007, 0.3334, 0.012], ["C", 0.6698, 0.6672, 0.0147], ["C", 0.8368, 0.0038, 0.0159], ["C", 0.669, 0.1668, 0.0143], ["C", 0.8349, 0.5004, 0.0136], ["C", 0.003, 0.833, 0.0139], ["C", 0.0011, 0.3347, 0.0134], ["Si", 0.1674, 0.667, 0.0567], ["Si", 0.3326, 0.9993, 0.0574], ["Si", 0.1669, 0.167, 0.0579], ["Si", 0.3346, 0.5003, 0.0574], ["Si", 0.4997, 0.8333, 0.0582], ["Si", 0.5001, 0.3338, 0.0567], ["Si", 0.667, 0.6659, 0.0575], ["Si", 0.8339, 0.001, 0.0583], ["Si", 0.6673, 0.1668, 0.0575], ["Si", 0.8337, 0.4999, 0.057], ["Si", 0.0006, 0.8328, 0.0573], ["Si", 0.9997, 0.3336, 0.057], ["C", 0.1667, 0.5, 0.0719], ["C", 0.3333, 0.8333, 0.0719], ["C", 0.1667, 1.0, 0.0719], ["C", 0.3333, 0.3333, 0.0719], ["C", 0.5, 0.6667, 0.0719], ["C", 0.5, 0.1667, 0.0719], ["C", 0.6667, 0.5, 0.0719], ["C", 0.8333, 0.8333, 0.0719], ["C", 0.6667, 1.0, 0.0719], ["C", 0.8333, 0.3333, 0.0719], ["C", 0.0, 0.6667, 0.0719], ["C", 0.0, 0.1667, 0.0719], ["Si", 0.1667, 0.5, 0.1152], ["Si", 0.3333, 0.8333, 0.1152], ["Si", 0.1667, 1.0, 0.1152], ["Si", 0.3333, 0.3333, 0.1152], ["Si", 0.5, 0.6667, 0.1152], ["Si", 0.5, 0.1667, 0.1152], ["Si", 0.6667, 0.5, 0.1152], ["Si", 0.8333, 0.8333, 0.1152], ["Si", 0.6667, 1.0, 0.1152], ["Si", 0.8333, 0.3333, 0.1152], ["Si", 0.0, 0.6667, 0.1152], ["Si", 0.0, 0.1667, 0.1152], ["C", 0.1667, 0.6667, 0.1296], ["C", 0.3333, 0.0, 0.1296], ["C", 0.1667, 0.1667, 0.1296], ["C", 0.3333, 0.5, 0.1296], ["C", 0.5, 0.8333, 0.1296], ["C", 0.5, 0.3333, 0.1296], ["C", 0.6667, 0.6667, 0.1296], ["C", 0.8333, 0.0, 0.1296], ["C", 0.6667, 0.1667, 0.1296], ["C", 0.8333, 0.5, 0.1296], ["C", 0.0, 0.8333, 0.1296], ["C", 0.0, 0.3333, 0.1296], ["Si", 0.1667, 0.6667, 0.1728], ["Si", 0.3333, 0.0, 0.1728], ["Si", 0.1667, 0.1667, 0.1728], ["Si", 0.3333, 0.5, 0.1728], ["Si", 0.5, 0.8333, 0.1728], ["Si", 0.5, 0.3333, 0.1728], ["Si", 0.6667, 0.6667, 0.1728], ["Si", 0.8333, 0.0, 0.1728], ["Si", 0.6667, 0.1667, 0.1728], ["Si", 0.8333, 0.5, 0.1728], ["Si", 0.0, 0.8333, 0.1728], ["Si", 0.0, 0.3333, 0.1728], ["C", 1.0, 0.5, 0.187], ["C", 0.1667, 0.8333, 0.187], ["C", 0.0, 0.0, 0.187], ["C", 0.1667, 0.3333, 0.187], ["C", 0.3333, 0.6667, 0.187], ["C", 0.3333, 0.1667, 0.187], ["C", 0.5, 0.5, 0.187], ["C", 0.6667, 0.8333, 0.187], ["C", 0.5, 1.0, 0.187], ["C", 0.6667, 0.3333, 0.187], ["C", 0.8333, 0.6667, 0.187], ["C", 0.8333, 0.1667, 0.187], ["Si", 1.0, 0.5, 0.2303], ["Si", 0.1667, 0.8333, 0.2303], ["Si", 0.0, 0.0, 0.2303], ["Si", 0.1667, 0.3333, 0.2303], ["Si", 0.3333, 0.6667, 0.2303], ["Si", 0.3333, 0.1667, 0.2303], ["Si", 0.5, 0.5, 0.2303], ["Si", 0.6667, 0.8333, 0.2303], ["Si", 0.5, 1.0, 0.2303], ["Si", 0.6667, 0.3333, 0.2303], ["Si", 0.8333, 0.6667, 0.2303], ["Si", 0.8333, 0.1667, 0.2303], ["C", 0.1667, 0.6667, 0.2448], ["C", 0.3333, 0.0, 0.2448], ["C", 0.1667, 0.1667, 0.2448], ["C", 0.3333, 0.5, 0.2448], ["C", 0.5, 0.8333, 0.2448], ["C", 0.5, 0.3333, 0.2448], ["C", 0.6667, 0.6667, 0.2448], ["C", 0.8333, 0.0, 0.2448], ["C", 0.6667, 0.1667, 0.2448], ["C", 0.8333, 0.5, 0.2448], ["C", 0.0, 0.8333, 0.2448], ["C", 0.0, 0.3333, 0.2448], ["H", 0.1667, 0.6667, 0.2692], ["H", 0.3333, 0.0, 0.2692], ["H", 0.1667, 0.1667, 0.2692], ["H", 0.3333, 0.5, 0.2692], ["H", 0.5, 0.8333, 0.2692], ["H", 0.5, 0.3333, 0.2692], ["H", 0.6667, 0.6667, 0.2692], ["H", 0.8333, 0.0, 0.2692], ["H", 0.6667, 0.1667, 0.2692], ["H", 0.8333, 0.5, 0.2692], ["H", 0.0, 0.8333, 0.2692], ["H", 0.0, 0.3333, 0.2692], ["O", 0.4692, 0.9758, 0.6658], ["O", 0.1716, 0.8369, 0.9587], ["Hf", 0.5913, 0.415, 0.9271], ["Hf", 0.2951, 0.4743, 0.7482], ["Hf", 0.7902, 0.4839, 0.7578], ["O", 0.3751, 0.8658, 0.9035], ["O", 0.1618, 0.8323, 0.6641], ["Hf", 0.5604, 0.8102, 0.7612], ["O", 0.5035, 0.4918, 0.6634], ["O", 0.6727, 0.3254, 0.9618], ["O", 0.2149, 0.1153, 0.8968], ["O", 0.5208, 0.4254, 0.8859], ["O", 0.2752, 0.6691, 0.8495], ["O", 0.9312, 0.4655, 0.7192], ["O", 0.2576, 0.2859, 0.7703], ["O", 0.1606, 0.815, 0.717], ["Hf", 0.9316, 0.8211, 0.7629], ["N", 0.176, 0.3349, 0.9608], ["O", 0.4805, 0.1994, 0.9154], ["O", 0.8168, 0.2202, 0.8437], ["Hf", 0.9827, 0.6785, 0.9286], ["N", 0.7162, 0.1248, 0.9026], ["N", 0.9854, 0.9686, 0.7249], ["Hf", 0.8305, 0.9731, 0.6943], ["O", 0.2205, 0.884, 0.8354], ["O", 0.4618, 0.5957, 0.7787], ["N", 0.5979, 0.7693, 0.9108], ["Si", 0.6716, 0.1126, 0.8638], ["O", 0.9958, 0.5187, 0.8384], ["O", 0.0292, 0.0303, 0.8506], ["Hf", 0.3199, 0.5803, 0.8139], ["O", 0.9417, 0.6566, 0.7807], ["O", 0.4585, 0.4697, 0.7193], ["Hf", 0.4853, 0.3109, 0.697], ["O", 0.3742, 0.6712, 0.7236], ["Hf", 0.135, 0.1726, 0.8178], ["Hf", 0.44, 0.2651, 0.7828], ["N", 0.014, 0.8259, 0.8942], ["N", 0.0069, 0.5072, 0.958], ["O", 0.6743, 0.0016, 0.7782], ["O", 0.0661, 0.0097, 0.7833], ["O", 0.5073, 0.6358, 0.8394], ["O", 0.3693, 0.6673, 0.9614], ["O", 0.3565, 0.6804, 0.6664], ["Si", 0.0429, 0.9893, 0.8849], ["O", 0.8386, 0.6527, 0.7271], ["N", 0.1533, 0.3717, 0.8345], ["Hf", 0.9703, 0.6438, 0.695], ["O", 0.128, 0.333, 0.723], ["O", 0.4889, 0.1066, 0.7851], ["O", 0.3182, 0.151, 0.7206], ["Hf", 0.827, 0.3098, 0.93], ["O", 0.5498, 0.1657, 0.8552], ["Hf", 0.3661, 0.9929, 0.9325], ["Hf", 0.0372, 0.7218, 0.8533], ["O", 0.828, 0.16, 0.9614], ["N", 0.348, 0.2286, 0.8253], ["N", 0.8499, 0.1423, 0.7241], ["Si", 0.5435, 0.6941, 0.9461], ["N", 0.9997, 0.0009, 0.666], ["O", 0.3262, 0.1662, 0.6641], ["O", 0.5065, 0.9502, 0.7293], ["O", 0.9575, 0.0434, 0.9087], ["O", 0.8453, 0.69, 0.8385], ["Hf", 0.3517, 0.8364, 0.6986], ["O", 0.7429, 0.7842, 0.7813], ["O", 0.8433, 0.6618, 0.6641], ["N", 0.6687, 0.8423, 0.9648], ["O", 0.0732, 0.6205, 0.8943], ["O", 0.8458, 0.6705, 0.9617], ["Hf", 0.46, 0.7609, 0.8767], ["O", 0.3043, 0.1428, 0.962], ["O", 0.6113, 0.2997, 0.7328], ["O", 0.141, 0.3452, 0.6645], ["Hf", 0.753, 0.9757, 0.9265], ["N", 0.6269, 0.4526, 0.7892], ["Hf", 0.978, 0.3276, 0.6935], ["Hf", 0.4163, 0.2307, 0.8694], ["O", 0.167, 0.4939, 0.7793], ["O", 0.7953, 0.4772, 0.9136], ["Hf", 0.1417, 0.1551, 0.9397], ["Hf", 0.1813, 0.5014, 0.9379], ["Hf", 0.1158, 0.474, 0.8704], ["O", 0.6626, 0.7993, 0.7206], ["O", 0.2943, 0.5484, 0.8992], ["Hf", 0.156, 0.0021, 0.6945], ["O", 0.0173, 0.3505, 0.9091], ["N", 0.522, 0.5272, 0.9572], ["O", 0.9957, 0.0042, 0.9649], ["O", 0.4966, 0.9978, 0.9635], ["Hf", 0.4215, 0.9549, 0.8192], ["Hf", 0.6683, 0.6303, 0.8148], ["Hf", 0.9511, 0.3443, 0.8105], ["O", 0.8167, 0.3217, 0.7754], ["Hf", 0.0337, 0.1515, 0.7505], ["O", 0.6384, 0.3246, 0.666], ["Hf", 0.6734, 0.1394, 0.7492], ["Hf", 0.5129, 0.6483, 0.692], ["N", 0.5671, 0.9407, 0.8499], ["O", 0.9954, 0.5006, 0.664], ["O", 0.397, 0.7903, 0.7931], ["O", 0.6641, 0.822, 0.6634], ["O", 0.9745, 0.1855, 0.7913], ["O", 0.8375, 0.1558, 0.6646]]}, "definitions": "The barrier for holes is the channel's valence edge less the insulator's, and that for electrons is the insulator's conduction edge less the channel's. By our own rule, the glass's valence edge passes over one filled level for every 20 anions, which in oxides usually puts it 0.2 to 0.7 eV under the highest, and with nitrogen can put it further. Its conduction edge passes over up to as many empty levels that are spread over fewer than ten atoms.", "run_times": ["r²SCAN and HSE06 on the channel's crystal (8 atoms): 8 s on 16 vCPUs (Intel Xeon).", "melt, quench and vibrations of the glass with PET-MAD, 6 runs (107 atoms): 871 to 2,624 s each on 4 vCPUs (AMD EPYC, Intel Xeon).", "r²SCAN relaxation of the glass in the DFT code, 6 runs (107 atoms): 244 to 1,054 s each on 16 vCPUs (AMD EPYC, Intel Xeon).", "levels of the glass in the DFT code, once with HSE06 and twice with dielectric-dependent PBE0, 6 runs (107 atoms): 476 to 722 s each on 16 vCPUs (AMD EPYC, Intel Xeon).", "melt and quench of the insulator on the channel with PET-MAD, 10 runs (272 atoms): 1,197 to 1,606 s each on 16 vCPUs (AMD EPYC).", "r²SCAN relaxation of the stack in the DFT code, 10 runs (368 atoms): 251 to 639 s each on 16 vCPUs (Intel Xeon)."]}